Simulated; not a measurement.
{"material": "amorphous Al₇₄Sr₁₅Zr₁₁ oxide", "nominal_atomic_percent": {"Al": 29.84, "O": 59.68, "Sr": 6.05, "Zr": 4.44}, "how_its_cells_were_made": "The learned potential PET-MAD-S 1.6 cooled 6 melts of about 100 atoms (starting temperature 3200 to 3700 K) at 71 to 80 K/ps, with its pressure corrected to DFT's, to 45% of their starting temperature, and then to 300 K in a few ps. VASP, in r²SCAN+rVV10 without spin, then relaxed each glass's atoms and volume at 0 K. Springs kept the hot anions from pairing. So fast a quench leaves more disorder than a real glass has, and the composition may really crystallise or unmix.", "cell": "Number 1 of 6. One cell's values scatter about the glass's.", "atoms_in_the_cell": {"Al": 30, "O": 59, "Sr": 6, "Zr": 4}, "structure": {"method": "A learned potential's quench, last relaxed in r²SCAN+rVV10 by our DFT code.", "cubic_cell_side_angstrom": 10.661, "positions_angstrom": {"Al": [[4.87, 0.66, 1.99], [0.01, 0.85, 1.33], [6.02, 1.92, 6.17], [9.33, 9.44, 7.63], [7.53, 4.17, 7.15], [4.35, 3.13, 8.92], [2.35, 4.5, 10.39], [0.34, 1.4, 8.94], [0.82, 7.53, 6.8], [3.62, 7.22, 10.28], [0.62, 0.8, 4.3], [7.66, 1.44, 1.07], [2.69, 5.8, 7.62], [6.51, 9.63, 6.21], [1.74, 10.45, 6.99], [4.66, 4.05, 5.92], [7.15, 4.21, 10.23], [0.12, 6.84, 3.61], [8.28, 9.66, 10.37], [5.28, 8.24, 3.94], [6.34, 2.71, 3.54], [6.48, 5.82, 4.37], [2.72, 1.42, 0.08], [10.18, 3.73, 10.64], [8.78, 0.88, 5.23], [3.86, 10.53, 5.06], [3.94, 8.25, 7.0], [7.98, 1.36, 8.71], [6.34, 7.28, 1.1], [9.0, 6.43, 5.99]], "O": [[6.42, 0.22, 1.37], [4.17, 10.46, 3.33], [7.42, 2.35, 7.35], [1.6, 7.77, 3.46], [3.24, 4.87, 3.0], [2.09, 0.11, 5.26], [6.17, 4.51, 3.22], [7.67, 2.62, 2.31], [5.01, 2.71, 4.85], [2.93, 4.3, 8.75], [2.3, 8.18, 0.38], [1.07, 10.62, 2.45], [5.26, 0.33, 6.18], [9.55, 0.58, 8.48], [6.39, 7.27, 2.84], [3.53, 5.63, 0.37], [5.01, 2.38, 2.27], [7.28, 1.76, 4.81], [9.07, 4.81, 6.66], [0.84, 4.87, 0.47], [0.46, 5.1, 3.55], [0.4, 9.24, 7.06], [5.14, 7.96, 10.66], [3.93, 7.83, 2.8], [3.75, 6.99, 8.48], [3.09, 9.62, 7.68], [9.05, 0.21, 0.87], [4.95, 2.98, 7.31], [10.6, 6.95, 5.39], [4.07, 8.8, 5.25], [6.61, 9.17, 4.56], [2.75, 3.09, 0.79], [10.64, 3.09, 9.13], [5.69, 8.59, 7.37], [9.65, 0.05, 3.92], [3.55, 0.12, 0.92], [0.99, 6.26, 8.04], [2.51, 7.23, 6.28], [9.34, 8.79, 9.3], [9.81, 7.2, 2.26], [8.14, 6.27, 4.5], [8.68, 7.78, 7.04], [1.44, 2.3, 3.74], [6.42, 5.52, 0.75], [7.18, 10.55, 9.3], [10.28, 1.67, 5.63], [6.34, 4.75, 5.92], [4.98, 6.6, 4.84], [1.48, 1.33, 7.69], [1.05, 0.87, 10.5], [10.49, 2.65, 1.43], [8.82, 4.79, 0.07], [5.37, 3.56, 10.32], [3.72, 1.6, 9.37], [3.13, 4.87, 6.08], [8.14, 10.36, 6.5], [7.7, 8.23, 0.54], [7.03, 4.88, 8.63], [7.81, 2.39, 10.19]], "Sr": [[8.64, 4.89, 2.49], [7.06, 7.23, 8.78], [8.32, 8.98, 2.92], [0.58, 3.54, 6.64], [10.49, 7.09, 10.58], [4.83, 10.14, 9.36]], "Zr": [[4.81, 4.33, 1.54], [1.49, 3.75, 2.54], [2.56, 9.16, 2.11], [3.06, 6.53, 4.27]]}}, "density": {"method": "The volume that VASP's r²SCAN+rVV10 gave after the learned potential's quench.", "known_error": "It was 4% from the measured density (root mean square) in 45 oxide glasses and dense films.", "g_per_cm3": 3.62}, "thermal_conductivity": {"method": "Calculated by the harmonic theory of Allen and Feldman, in r²SCAN+rVV10 without spin, by our plane-wave PAW DFT code. That relaxed the cell's atoms again at its volume, to 0.003 eV/Å, and found its force constants by perturbation theory, at 500 eV and Γ. They were interpolated to 4×4×4 wavevectors, with the long-ranged forces of the Born charges. A mode's diffusivity sums its couplings to the others by the heat flux, and we gave that sum's delta function a Gaussian's standard deviation of 1.4 meV, which is four spacings of the lower half of the modes. The modes have Bose–Einstein statistics, and the structure is frozen at every temperature. Anharmonicity, the long free paths of sound waves, any electrons' heat and a film's interfaces are left out.", "known_error": "It usually reads low, and it failed its check on films. For about 55 bulk oxide glasses at room temperature, it gave a median 0.8 of the measured value, and 0.65 to 1.1 for eight in ten. About a quarter of those were measured as diffusivities, which we multiplied by our own heat capacities. For 19 oxide and nitride films the median was 0.8 too, but that range was 0.5 to 1.6, and it predicted the changes between one laboratory's films no better than assuming none. In–Zn and In–Ga–Zn oxides read 0.45 to 0.75, and no oxide of Hf or Zr could be checked. Other temperatures are nearly unchecked, and the cold values can be much lower still, as Si₃N₄'s was at 100 K.", "at_300_k_w_per_m_k": 1.05, "along_x_y_and_z_at_300_k_w_per_m_k": [1.11, 0.988, 1.05], "by_temperature_w_per_m_k": {"100 K": 0.446, "150 K": 0.667, "200 K": 0.835, "250 K": 0.958, "300 K": 1.05, "400 K": 1.17, "500 K": 1.23, "600 K": 1.28}}, "dielectric_response": {"method": "Perturbation theory in r²SCAN+rVV10 by our DFT code, on a shifted 2×2×2 mesh, with the ions' part from the harmonic modes at Γ. One soft mode can dominate that part in a cell.", "known_error": "These weren't themselves checked against measurements. In 356 oxide cells both constants were a median 2% above those of a method in VASP, whose static constant erred by about 25% against measured oxides. That one was 1.6 to 1.8 times too high for five of nine films with much La or Zr, and only 0.4 to 0.6 of the four highest measured constants, those of Nb₂O₅, SrTa₂O₆, LaLuO₃ and a bismuth borate.", "electronic_dielectric_constant": 3.01, "static_dielectric_constant": 9.71, "mean_born_charges_e": {"Al": 2.71, "O": -1.93, "Sr": 2.48, "Zr": 4.47}}, "run_times": ["r²SCAN+rVV10 relaxation, perturbation theory with a field and Allen–Feldman sums in our DFT code (99 atoms): 432 s on 16 vCPUs (AMD EPYC)."]}